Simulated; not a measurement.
{"formula": "CmTeF", "space_group": "P4/nmm", "property": "band gap", "method": {"name": "HSE06, without phonons or spin–orbit coupling, but for the values that name the coupling", "program": "dft", "known_error": "We have no test on such magnets, and in our tests on four magnetic dioxides of actinides HSE06 missed the measured gap by 0.3 eV on average."}, "notes": ["Whether the gap is direct is judged in the zone of the magnetic cell, which is twice as large as the crystal's primitive cell and folds its bands.", "That is with the moments along c, and is only an estimate, since a magnet's band edges may be other states in the two methods.", "The remaining notes are on the crystal's structure and ground state.", "Nearly all the compounds of Cm from which the hull is built are copies of like elements' compounds, so a missing competing phase is likelier than usual.", "r²SCAN can choose the wrong magnetic order, or give one to a crystal that really has none."], "structure": {"origin_choice": 2, "cell": {"a": 4.175, "c": 7.591}, "sites": [["Cm", "2c", 0.25, 0.25, 0.1989], ["Te", "2c", 0.25, 0.25, 0.6461], ["F", "2a", 0.75, 0.25, 0]], "relaxed_in": "r²SCAN", "starting_structure": "a guess, made by putting other elements into another crystal's structure, with its cell estimated from like compounds, by learned potentials and a fit to DFT's volumes"}, "values": {"band_gap_eV": 1.31, "gap_type": "direct", "least_direct_gap_eV": 1.31, "band_gap_with_spin_orbit_eV": 1.04}, "ground_state": {"method": "r²SCAN", "program": "dft", "energy_above_hull_meV_per_atom": 48, "band_gap_eV": 1.04, "band_gap_with_spin_orbit_eV": 0.77, "magnetic_order": "antiferromagnetic"}, "notes_on_the_results": {"notes": ["The gap with spin–orbit coupling is HSE06's, less the 0.27 eV that the coupling takes from the gap in r²SCAN on this structure."]}, "run_times": {"this_property": ["HSE06 single point with band energies (12 atoms, 45 k-points, bands at 5 k-points, spin-polarised): 8.3 min on 16 vCPUs (Intel Xeon).", "PBEsol+U single point (12 atoms, 8 k-points, spin-polarised): 10 s on 4 vCPUs (Intel Xeon).", "HSE06 single point (12 atoms, 45 k-points, spin-polarised): 3.1 min on 16 vCPUs (Intel Xeon).", "Together these used 3.1 vCPU-hours."]}}